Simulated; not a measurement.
{"formula": "La7Zr", "space_group": "Fm-3m", "property": "magnetic ground state among collinear orders", "method": {"name": "r²SCAN", "program": "dft", "known_error": "On metals with no moment on V to Ni or in an f shell in our tests, it told rightly whether a magnet has a net moment or is an antiferromagnet in 4 of 7, gave moments to 7 of 18 that have no magnetic order, and made weak magnets' moments several times too large. Its competing phases and elements may have used any of our builds. Put on one zero, their energies agreed within 0.13 meV per atom in nine of ten, but about one magnetic run in fifty ended in another state."}, "notes": ["The moments are spins alone, and a site's is that within a sphere whose radius is about 0.4 of its atom's shortest bond."], "caution": "Some of these results are doubtful; see the notes after them.", "structure": {"cell": {"a": 10.35}, "sites": [["La", "4a", 0, 0, 0], ["La", "24d", 0, 0.25, 0.25], ["Zr", "4b", 0.5, 0.5, 0.5]], "relaxed_in": "r²SCAN", "starting_structure": "a calculated one from the Alexandria database"}, "values": {"magnetic_order": "antiferromagnetic", "kind_of_order_is_decided_in_this_method": true, "net_moment_μB_per_formula_unit": 0.0, "site_moments_μB": {"Zr": [0.77, -0.77]}, "list_of_orders": [{"order": "the ground state's order (spins opposed in half of the Zr–Zr pairs at 7.32 Å)", "energy_meV_per_magnetic_atom": -3.1}, {"order": "spins opposed in 2/3 of the Zr–Zr pairs at 7.32 Å (0.3 μB on Zr)", "energy_meV_per_magnetic_atom": -0.1}, {"order": "no moments", "energy_meV_per_magnetic_atom": 0}]}, "ground_state": {"method": "r²SCAN", "program": "dft", "energy_above_hull_meV_per_atom": 101}, "notes_on_the_results": {"notes": ["By their coarse meshes of k-points, the list's energies can be several meV off.", "Spins are opposed in half of the Zr–Zr pairs at 7.32 Å and in all at 10.35 Å. The spins form alternating (111) layers, 6.0 Å apart. Only some starts reach its moments, and DFT often gives such a metal moments that the real one lacks, so this one's may not be real.", "This is the lowest state found from six collinear starts. The list's distances and energies, per Zr, are from rougher runs with fewer k-points, on the structure relaxed from parallel spins. With the full k-points, and relaxed only where that promised a gain, this state lies 9.4 meV per Zr below the state without moments. Relaxing this order promised next to no gain, so its structure is the one to which the parallel start relaxed."]}}